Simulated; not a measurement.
{"formula": "SrIrPdGa2", "space_group": "I-4m2", "property": "plasma frequency and Fermi velocity", "method": {"name": "r²SCAN", "program": "The DFT code and BoltzTraP2 26.3.1", "known_error": "In our tests on 28 metals, its plasma frequencies missed the measured ones by 13% in the median and were mostly too high, most of all in the magnets Fe and FeSn, at 1.7 and 2.6 times the measured."}, "notes": ["BoltzTraP2 interpolated the bands from 444 irreducible k-points. The sums over the Fermi surface are at 300 K, without spin–orbit coupling. The plasma frequency is Drude's, unscreened. All electrons are taken to have one mean free path λ, which isn't calculated. Correlations that make electrons heavier are left out."], "structure": {"cell": {"a": 4.26, "c": 10.714}, "sites": [["Sr", "2a", 0, 0, 0], ["Ir", "2c", 0, 0.5, 0.25], ["Pd", "2d", 0, 0.5, 0.75], ["Ga", "4e", 0, 0, 0.3702]], "relaxed_in": "r²SCAN", "starting_structure": "a calculated one from the Alexandria database"}, "values": {"plasma_frequency_eV": 4.27, "rms_fermi_velocity_1e5_m_per_s": 5.75, "resistivity_times_mean_free_path_1e-16_ohm_m2": 16.3, "lowest_plasma_frequency_eV": 3.77, "highest_plasma_frequency_eV": 5.12, "resistivity_times_mean_free_path_along_best_axis_1e-16_ohm_m2": 12.5, "resistivity_times_mean_free_path_along_worst_axis_1e-16_ohm_m2": 19.2}, "ground_state": {"method": "r²SCAN", "program": "dft", "energy_above_hull_meV_per_atom": 30, "magnetic_order": "none"}, "notes_on_the_results": {"notes": ["The plasma frequency is 3.77 eV in the ab plane and 5.12 along c, with a root mean square of 4.27. On their own k-mesh, these sums have 0.41 states per eV and atom at the Fermi level.", "The resistivity times λ is 19.2 × 10⁻¹⁶ Ω m² in the ab plane and 12.5 along c, with a harmonic mean of 16.3."]}, "run_times": {"this_property": ["r²SCAN single point with band energies, 5 runs (5 atoms, 512 k-points): from 19 s (bands at 89 k-points) to 52 s (bands at 444 k-points) on 4 vCPUs (Intel Xeon), summing to 3.0 min.", "BoltzTraP2, band interpolation and Boltzmann transport, 3 runs (5 atoms, 5 bands): from 7 s (89 irreducible k-points) to 8 s (444 irreducible k-points) on 4 vCPUs (Intel Xeon), summing to 22 s.", "Together these used 14 vCPU-minutes."]}}